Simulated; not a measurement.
{"formula": "KCu3S2", "space_group": "C2/m", "property": "relaxed structure and ground state", "method": {"name": "PBE0", "program": "dft", "in_general": "The crystal is relaxed with density functional theory in a plane-wave PAW code, using PBE0, a hybrid functional with a quarter of exact exchange, with spin. DFT starts from a learned potential's guess (PET-MAD or PET-OMat) where that lies near the starting structure, and from the starting structure too where the guess goes far. A few collinear magnetic orders are tried wherever a moment survives, and the relaxation keeps the starting symmetry unless such an order lowers it. All this is at 0 K, for perfectly ordered crystals, without zero-point energy, spin–orbit coupling, a Hubbard U or long-range dispersion forces. Here r²SCAN relaxes each crystal first and searches its magnetic orders. PBE0 then relaxes it again on a coarser k-mesh, and its energy is corrected to the usual mesh by the change that r²SCAN shows between the two. In HSE06, where we tested it, that leaves an error of about 2 meV per atom in an insulator, and up to 20 in a metal. Where both functionals give a crystal no moments and a gap of over 0.15 eV, and r²SCAN shows that the coarser mesh displaces its structure, that is corrected in the same way."}, "structure": {"cell": {"a": 14.772, "b": 3.934, "c": 8.266, "beta": 113.73}, "sites": [["K", "4i", 0.1339, 0, 0.0436], ["Cu", "4i", 0.0629, 0, 0.4044], ["Cu", "4i", 0.3124, 0, 0.5799], ["Cu", "4i", 0.4025, 0, 0.3574], ["S", "4i", 0.1943, 0, 0.6846], ["S", "4i", 0.4802, 0, 0.7576]], "relaxed_in": "PBE0", "starting_structure": "a measured one from the Crystallography Open Database", "before_relaxation": {"space_group": "C2/m", "cell": {"a": 14.773, "b": 3.946, "c": 8.182, "beta": 113.5}, "sites": [["K", "4i", 0.1346, 0, 0.0433], ["Cu", "4i", 0.0606, 0, 0.4021], ["Cu", "4i", 0.3116, 0, 0.5735], ["Cu", "4i", 0.4036, 0, 0.3564], ["S", "4i", 0.1953, 0, 0.6847], ["S", "4i", 0.4796, 0, 0.7605]]}}, "values": {"volume_Å3_per_atom": 18.33, "density_g_per_cm3": 4.44, "formation_energy_eV_per_atom": -0.62, "band_gap_eV": 2.18, "least_direct_gap_eV": 2.26, "magnetic_order": "none"}, "measured": ["Measured at an unlisted temperature: a = 14.773 Å, b = 3.946 Å, c = 8.182 Å and β = 113.50° (Zeitschrift für Naturforschung B 32, 11, 1977; COD 7221193). The relaxed volume is 0.5% larger. In the measured cell, the relaxed fractional coordinates put every atom within 0.05 Å of its measured place."], "notes_on_the_results": {"notes": ["Relaxed KCu₃S₂: space group C2/m, 12 atoms in the primitive cell, 18.33 Å³ per atom, 4.44 g/cm³", "Neighbours: K has 7 S at 3.21 to 3.43 Å. Cu1 has 3 S (2 at 2.32 and 1 at 2.35 Å) and 7 Cu at 2.66 to 2.98 Å. Cu2 has 2 S at 2.24 and 2.32 Å (124° apart) and 5 Cu (4 at 2.66 and 1 at 2.67 Å) [2 more S at 2.91 Å]. Cu3 has 3 S (1 at 2.29 and 2 at 2.37 Å) and 6 Cu at 2.67 to 2.98 Å [1 more S at 3.03 Å]. S1 has 4 Cu (1 at 2.24, 1 at 2.35 and 2 at 2.37 Å) and 3 K (2 at 3.28 and 1 at 3.43 Å). S2 has 4 Cu (1 at 2.29 and 3 at 2.32 Å) and 4 K (2 at 3.21 and 2 at 3.41 Å) [SCu₄K₄ square antiprism]. The shortest K–Cu distance is 3.49 Å and K–K 3.73 Å.", "Formation energy: −0.620 eV per atom, from bcc K (space group Im-3m), fcc Cu (space group Fm-3m) and orthorhombic S₈ (space group Fddd).", "Magnetism: no moments. No lower state with moments came from a search in r²SCAN, or from a start with high spins in PBE0.", "r²SCAN had relaxed the crystal to 17.76 Å³ per atom.", "Band gap (PBE0): 2.18 eV, indirect, from the zone-boundary point k = (1, 0, −0.5) to Γ. The least direct gap is 2.26 eV, at Γ. On this structure r²SCAN's gap is 0.73 eV, and its least direct gap is 0.80 eV. Here k is in the reciprocal axes of the conventional cell."]}, "run_times": {"this_calculation": ["r²SCAN single point, 4 runs (12 atoms): from 8 s (48 k-points) to 28 s (200 k-points) on 4 vCPUs (AMD EPYC), summing to 76 s.", "r²SCAN single point (12 atoms, 240 k-points): 7 s on 16 vCPUs (AMD EPYC).", "r²SCAN relaxation (12 atoms, 96 k-points, 5 steps): 6 s on 16 vCPUs (AMD EPYC).", "PBE0 single point, 3 runs (12 atoms): from 24 s (48 k-points) to 60 s (48 k-points, spin-polarised) on 16 vCPUs, summing to 1.8 min.", "PBE0 single point, 2 runs (12 atoms, 48 k-points): 99 s and 2.6 min (spin-polarised) on 16 vCPUs.", "PBEsol+U single point (12 atoms, 16 k-points, spin-polarised): 8 s on 4 vCPUs (AMD EPYC).", "PBE0 relaxation (12 atoms, 48 k-points, 5 steps): 57 s on 16 vCPUs (AMD EPYC).", "r²SCAN single point with band energies (12 atoms, 108 k-points, bands at 178 k-points): 10 s on 16 vCPUs (AMD EPYC).", "r²SCAN single point with band energies (12 atoms, 108 k-points, bands at 21 k-points): 14 s on 4 vCPUs (AMD EPYC).", "PBE0 single point with band energies (12 atoms, 80 k-points, bands at 2 k-points): 38 s on 16 vCPUs (AMD EPYC).", "Together these used 2.3 vCPU-hours."]}}